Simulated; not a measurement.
{"formula": "BaCu6Ge2S8", "space_group": "Pbcm", "property": "point defect", "of": {"defect": "interstitial H"}, "method": {"name": "HSE06 supercell at one k-point, with the atoms held where r²SCAN left them after a search in PBEsol, and corrected for its size", "program": "VASP 6.6.1, with our DFT code for the band gap and the permittivities, and pydefect 0.10.1 for the correction", "known_error": "Hydrogen's levels were 0.09 eV from measured ones on average in eight semiconductors."}, "notes": ["Charges from +1 to −1 were calculated, in a supercell of 136 atoms whose images lie 12.2 Å apart. There, at one mean-value k-point, away from Γ, VASP relaxed twelve defect structures with PBEsol, and then, with r²SCAN, the best at each charge that the defect held. A relaxation stops, often at its first step in the second functional, once it is predicted to gain under 4 meV more in the first or 8 meV in the second, and that gain is counted. One that runs out of steps may have up to 50 meV left. The size correction (after Kumagai and Oba) uses a static permittivity of 11.2 to 12.6 by axis.", "Only its likeliest places were calculated, so a lower one may have been missed. Only the nearest neighbours are listed, so longer bonds may be left out.", "The remaining notes are on the crystal's structure and ground state.", "r²SCAN puts Cu's and Ag's filled d levels too high, so such a compound's gap is typically 0.6 to 1.1 eV too narrow, and can close."], "structure": {"cell": {"a": 6.109, "b": 11.979, "c": 17.485}, "sites": [["Ba", "4d", 0.0693, 0.2281, 0.25], ["Cu", "8e", 0.0517, 0.0042, 0.6285], ["Cu", "8e", 0.4424, 0.5926, 0.5469], ["Cu", "8e", 0.4924, 0.2059, 0.1247], ["Ge", "4c", 0.0082, 0.25, 0], ["Ge", "4d", 0.4566, 0.9573, 0.25], ["S", "4d", 0.1903, 0.4962, 0.25], ["S", "4d", 0.4219, 0.7716, 0.25], ["S", "8e", 0.2251, 0.63, 0.0556], ["S", "8e", 0.2285, 0.1656, 0.584], ["S", "8e", 0.3128, 0.0269, 0.1404]], "relaxed_in": "r²SCAN", "starting_structure": "a calculated one from the Materials Project"}, "values": {"host_band_gap_eV": 2.09, "stable_charges": [1, -1], "transition_levels": [{"charges": "+1/-1", "above_valence_band_eV": 1.18, "below_conduction_band_eV": 0.91}]}, "ground_state": {"method": "r²SCAN", "program": "our DFT code", "energy_above_hull_meV_per_atom": 24, "magnetic_order": "none"}, "notes_on_the_results": {"notes": ["VASP then ran HSE06 on three of the defect's structures and on the perfect cell, with the atoms held. Those are the states that were stable in r²SCAN or might become so, and the hybrid hasn't tested any other charge. The valence-band top is the perfect cell's highest level, moved by r²SCAN's step from its k-point to the true top, and the gap of 2.1 eV is HSE06's by our DFT code.", "As the Fermi level rises through the gap, the defect's charge goes from +1 to −1. (+1/−1) lies 1.18 eV above the valence-band top and 0.91 eV below the conduction-band bottom. It takes more than one electron at once (negative U), and there the charge 0 lies 0.65 eV higher.", "Counting from the valence-band top, the study from r²SCAN's energies, in the same gap, has (+1/−1) at 1.21 eV.", "At a charge of +1, it has 1 S at 1.40 Å, and 2 Cu atoms have moved 0.7 Å away from it. At a charge of −1, it has 1 Ge at 1.56 Å."]}, "run_times": {"this_property": ["Our DFT code, r²SCAN single point (68 atoms, 8 k-points): 21 s on 16 vCPUs (AMD EPYC).", "Our DFT code, HSE06 single point with band energies (68 atoms, 4 k-points, bands at 3 k-points): 11 min on 32 vCPUs (AMD EPYC).", "Our DFT code, r²SCAN single point with band energies (68 atoms, 20 k-points, bands at 4 k-points): 33 s on 16 vCPUs (AMD EPYC).", "Our DFT code, r²SCAN DFPT Γ-point phonons, permittivity and Born charges with their ground state (68 atoms, 24 k-points, further k-points of its own for the field's response): 22 min on 16 vCPUs (AMD EPYC).", "pydefect, finite-size charge corrections, 18 runs: 2 to 5 s each on 4 vCPUs, summing to 47 s.", "Its runs, timed or not, include those on the perfect crystal, and the semilocal search for the defect's structures."]}}